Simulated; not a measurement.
{"formula": "Tl3I2Cl", "space_group": "C2/c", "property": "Bader charges", "method": {"name": "r²SCAN+rVV10, with Bader's analysis of the density", "program": "our DFT code", "known_error": "In our tests on over 100 crystals, our DFT code's and VASP's mean charges of an element differed by 0.01 e in the median, and by about 0.3 e at most, in perchlorates, where our DFT code's match a calculation with all the electrons."}, "notes": ["A Bader charge is not an oxidation state: in a salt it's usually smaller, and in an alloy it also counts how the atoms share the space.", "Our own script averages the atoms' charges, and gives any maximum of the density on a bond between two like atoms of a non-metal or metalloid to those atoms.", "The values leave out spin–orbit coupling.", "The remaining notes are on the crystal's structure and ground state.", "Without spin–orbit coupling, the gap in r²SCAN+rVV10 of a halide of Tl or Pb is typically about 10% too narrow.", "With spin–orbit coupling a gap in r²SCAN+rVV10 is usually too narrow, so it needn't be nearer the real one than the gap without."], "values": {"mean_charges_e": {"Tl": 0.63, "I": -0.58, "Cl": -0.73}, "mean_basin_volumes_Å3": {"Tl": 33.2, "I": 48.5, "Cl": 33.1}}, "structure": {"cell": {"a": 14.829, "b": 6.805, "c": 9.627, "beta": 108.85}, "sites": [["Tl", "4e", 0, -0.0233, 0.25], ["Tl", "8f", 0.1441, 0.495, 0.5725], ["I", "8f", 0.1779, 0.0058, 0.0887], ["Cl", "4e", 0, 0.4269, 0.25]], "relaxed_in": "r²SCAN+rVV10", "starting_structure": "a calculated one from the Alexandria database"}, "ground_state": {"method": "r²SCAN+rVV10", "program": "our DFT code", "energy_above_hull_meV_per_atom": 40, "magnetic_order": "none"}, "run_times": {"this_property": ["Our DFT code, r²SCAN+rVV10 single point with Bader charges (12 atoms, 96 k-points): 21 s on 16 vCPUs (Intel Xeon)."]}}